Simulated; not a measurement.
{"title": "BH₂* → BH* + H*, at the two atoms of one dimer (Ge–BH₂ and Sn–H) on Ge(001)-2×1", "sort": "decomposition of an adsorbed fragment", "process": "epitaxy on Ge from the vapour, or its doping, pretreatment or contamination", "equation": "BH₂* → BH* + H*", "surface": "Ge(001)-2×1: rows of dimers, eight to a cell. It is clean but for the reacting site. The site is the two atoms of one dimer (Ge and Sn), of which the first bears BH₂ and the second H. In the equation, * marks a group on the surface.", "series": [{"series": "decomposition of an adsorbed fragment, as the site's atoms change (reaction: BH₂* → BH* + H*; crystal: Ge; face: (001)-2×1; cover of the other sites: none; site: the two atoms of one dimer; other atom's group: H)", "what_changes": "the site's atoms", "here": "at the two atoms of one dimer (Ge–BH₂ and Sn–H)"}, {"series": "decomposition of an adsorbed fragment, as the reaction changes (crystal: Ge; face: (001)-2×1; cover of the other sites: none; site: the two atoms of one dimer; site's atoms: Ge and Sn; other atom's group: H)", "what_changes": "the reaction", "here": "BH₂* → BH* + H*, at the two atoms of one dimer (Ge–BH₂ and Sn–H)"}], "method": {"slab": "The slab has 7 atomic layers, and was built at the bulk's r²SCAN+rVV10 lattice constants. Its lowest two layers are held, as is the underside's ending of H. The top's reconstruction and cover were chosen, and weren't tested against others. For this record DFT relaxed all but the 64 held atoms of the slab's 148 (SnBGe₁₁₁H₃₅), in a periodic cell of 16.00 by 16.00 Å at 90° (2.56 nm²) that is 25 Å high.", "dft": "Plane-wave PAW DFT in our DFT code, with a cutoff of 510 eV (around which the plane waves fade out), the single k-point (0.25, 0.25), Gaussian smearing of 0.02 eV and a dipole correction. Structures were converged on r²SCAN+rVV10's own forces, to 0.03 eV/Å unless a doubt says otherwise, by our optimiser, in which a learned potential only chooses the next point. Each energy is then a single point with a search for lower electronic states, magnetic ones included. The values in HSE06-D3(BJ), rev-vdW-DF2 and RPBE are such single points on r²SCAN+rVV10's structures, and not those methods' own minima or saddles. RPBE has no dispersion term, so can put a state that dispersion binds, as it does a large adsorbed molecule, far too high.", "search": "Paths were searched with the potential PET-MAD (PET-MAD-S 1.6, learned from r²SCAN without spin), with D3(BJ) added. From 10 choices of reacting atoms it relaxed 99 poses with the bonds half made, tried to climb from 14 of them to saddles, and drove the bonds from 10 other starts, and found 10 paths, repeats included. The choices were of these sorts: the group's H moves to a surface Ge atom that is two bonds from its site, and its B atom bonds to a surface Sn atom that is bonded to its site; the group's H moves to a surface Ge atom that is two bonds from its site, and its B atom bonds to a surface Ge atom that is two bonds from its site; the group's H moves to a surface Ge atom that is three or more bonds from its site, and its B atom bonds to a surface Sn atom that is bonded to its site; the group's H moves to a surface Ge atom that is three or more bonds from its site, and its B atom bonds to a surface Ge atom that is two bonds from its site. 5 of the lowest paths were then tried in DFT. The record gives one that runs downhill from the gas if there is one, and otherwise the lowest, preferring those without side reactions. Each saddle has a negative curvature in DFT, and was followed down on both sides. A lower path, or another reaction altogether, may exist.", "zero_point_terms": "They are harmonic, from the vibrations of 13 atoms at and around the reacting bonds, with all the others held. Each is for r²SCAN+rVV10's own states, and needn't suit a method whose value is between others.", "warnings": "The optimiser's points go through the program's interface for dynamics, which can warn of a trajectory's energy whenever the search jumps to an unrelated structure. A real change of electronic state at a given structure shows against its single point, and is then listed as a doubt."}, "known_errors": ["This sort of step missed our check against measurements. Against a barrier that we estimated from the measured lifetime of SiH₃ on Si(001) and an assumed prefactor, with zero-point terms added and the lowest of our mechanisms, r²SCAN+rVV10 was 0.34 eV too low (36% of its size). On the same structures the error was 0.34 eV (37%) in HSE06-D3(BJ), 0.53 eV (56%) in rev-vdW-DF2, 0.40 eV (43%) in RPBE.", "In 94 random steps of this kind, a second search with two to four times the tries found a path more than 0.1 eV lower, or one with no barrier, in 6, where barriers averaged 1.0 eV. Six slower ones hadn't ended, and neither search can find a mechanism that wasn't among its routes.", "On our structures, mostly of non-metals, VASP's single points repeated 133 of r²SCAN+rVV10's barriers to 0.008 eV on average (1% of their mean size), and 159 reaction energies to 0.012 eV (1%). A finer k-mesh moved such values by under 0.01 eV on average (under 1%), and by 0.17 eV at most.", "Energies are electronic ones, extrapolated to no smearing, with no zero-point, thermal or entropy terms and no spin–orbit coupling. They hold for this slab and coverage, and the slab's size wasn't varied for this case."], "doubts": ["Some of these results are doubtful; see the notes after them."], "reacting_bonds": {"site_and_mechanism": "the group's H moves to a surface Ge atom that is two bonds from its site, and its B atom bonds to a surface Sn atom that is bonded to its site", "bonds_to_form": ["H148–Ge15", "B146–Sn12"], "bonds_to_break": ["B146–H148"], "bonds_free_to_break_or_stay": ["Ge11–Sn12"]}, "outcome": "One saddle was found on the path.", "values": [{"quantity": "barrier", "definition": "The energy of the saddle less that of the surface before the step. The path itself starts 0.14 eV above the latter, and no barrier between those two was calculated.", "eV": {"r²SCAN+rVV10": 1.79, "HSE06-D3(BJ)": 1.92, "rev-vdW-DF2": 1.66, "RPBE": 1.76}, "agreement": "The slab's 3 methods with dispersion span 0.26 eV, or 15% of r²SCAN+rVV10's value.", "zero_point_term_to_add_eV": {"r²SCAN+rVV10": -0.12}}, {"quantity": "reverse barrier", "definition": "The energy of the saddle less that of the path's end.", "eV": {"r²SCAN+rVV10": 0.91, "HSE06-D3(BJ)": 0.95, "rev-vdW-DF2": 0.75, "RPBE": 0.77}, "agreement": "The slab's 3 methods with dispersion span 0.20 eV, or 22% of r²SCAN+rVV10's value.", "zero_point_term_to_add_eV": {"r²SCAN+rVV10": -0.06}}, {"quantity": "reaction energy", "definition": "The energy of the path's end less that of the surface before the step. It's negative where the step releases energy. The product is the minimum in which this path ends, and may not be the lowest.", "eV": {"r²SCAN+rVV10": 0.88, "HSE06-D3(BJ)": 0.97, "rev-vdW-DF2": 0.92, "RPBE": 0.99}, "agreement": "The slab's 3 methods with dispersion agree on the sign, and span 0.09 eV, or 10% of r²SCAN+rVV10's value. RPBE, without dispersion, has the same sign as r²SCAN+rVV10.", "zero_point_term_to_add_eV": {"r²SCAN+rVV10": -0.06}}, {"quantity": "reaction energy to the lowest product found", "definition": "The same equation's energy, to the lowest product of a separate search over sites and conformers, which was built by rule and relaxed by DFT. No path to that product was calculated. This case's series take this value. Its route or site, before it relaxed: the group's B atom bridges to a Ge atom of the next dimer along the row, and what it loses takes that dimer's other atom. In it Ge15 is bonded to B146, Ge16, Ge31 and Ge27; Ge16 is bonded to H147, Ge28, Ge32 and Ge15; B146 is bonded to H148, Ge15, Ge11 and Ge27; H147 is bonded to Ge16.", "eV": {"r²SCAN+rVV10": -0.02, "HSE06-D3(BJ)": 0.11, "rev-vdW-DF2": 0.2, "RPBE": 0.25}, "agreement": "The slab's 3 methods with dispersion lie on both sides of zero, and span 0.22 eV."}], "rate_constants": {"about": "log₁₀ of rates in s⁻¹ over one saddle at one site, by harmonic transition-state theory. Each takes its method's energies, and r²SCAN+rVV10's quantum vibrations of the atoms that the zero-point terms cover, with those under 50 cm⁻¹ raised to that. The spread is that of the methods with dispersion. It isn't the whole error, since tunnelling, other paths, anharmonic motion and the other atoms' entropy are left out. None is given where a barrier is too low for the theory, or from a molecule that the method binds by under 3kT. They haven't been checked against measurements, and aren't rates of growth or etching.", "tables": [{"of": "From the surface before the step over the saddle.", "rates": [{"celsius": 300, "log10_per_second": {"r²SCAN+rVV10": -1.7, "HSE06-D3(BJ)": -2.8, "rev-vdW-DF2": -0.5, "RPBE": -1.4}, "spread_in_decades": 2.3}, {"celsius": 400, "log10_per_second": {"r²SCAN+rVV10": 0.6, "HSE06-D3(BJ)": -0.4, "rev-vdW-DF2": 1.6, "RPBE": 0.8}, "spread_in_decades": 2.0}, {"celsius": 500, "log10_per_second": {"r²SCAN+rVV10": 2.2, "HSE06-D3(BJ)": 1.4, "rev-vdW-DF2": 3.1, "RPBE": 2.5}, "spread_in_decades": 1.7}]}, {"of": "Backwards from the path's end over the saddle.", "rates": [{"celsius": 300, "log10_per_second": {"r²SCAN+rVV10": 5.5, "HSE06-D3(BJ)": 5.1, "rev-vdW-DF2": 6.9, "RPBE": 6.7}, "spread_in_decades": 1.8}, {"celsius": 400, "log10_per_second": {"r²SCAN+rVV10": 6.6, "HSE06-D3(BJ)": 6.3, "rev-vdW-DF2": 7.9, "RPBE": 7.7}, "spread_in_decades": 1.6}, {"celsius": 500, "log10_per_second": {"r²SCAN+rVV10": 7.5, "HSE06-D3(BJ)": 7.2, "rev-vdW-DF2": 8.6, "RPBE": 8.4}, "spread_in_decades": 1.4}]}]}, "states": {"about": "All of these are r²SCAN+rVV10's, unless a key names another method. An atom's number is its place in the cell, and a bonded neighbour is any atom within about 1.3 times the sum of the covalent radii, which at a saddle can be a mere contact. Energies count from the surface before the step, with any arriving gas far away. An imaginary wavenumber is from DFT's curvature along a direction that the optimiser's model gave, so its size is a lower limit. Stiff vibrations are the harmonic ones above 1300 cm⁻¹, of the atoms around the reacting bonds alone. Bader's charges are left out where their basins were doubtful, and on a slab with covalent bonds between like atoms, where their signs can mislead. Löwdin's are on another scale, and are too positive by the electrons that their orbitals miss, as their mean shows. A slab's gap and edges are those of the whole thin slab at its k-points, surface states and underside included, so they aren't the material's own. Those points omit Γ, so they can overstate even the slab's gap, and serve only to compare states. The dipole is the whole cell's, and is positive where its positive end is on top.", "in_order": [{"state": "the surface before the step", "is": "a minimum", "energy_eV": 0.0, "lengths_Å": {"H148–Ge15": 3.64, "B146–Sn12": 2.41, "B146–H148": 1.2, "Ge11–Sn12": 3.1}, "stiff_vibrations_per_cm": [1821, 2515, 2609], "bonded_neighbours_Å": {"Ge11": "B146 1.98, Ge23 2.45, Ge27 2.45, Sn12 3.10", "Sn12": "H145 1.73, B146 2.41, Ge28 2.63, Ge24 2.63, Ge11 3.10", "Ge15": "Ge16 2.52, Ge31 2.53, Ge27 2.54", "B146": "H148 1.20, H147 1.20, Ge11 1.98, Sn12 2.41", "H148": "B146 1.20"}, "loewdin_charges_e": {"Ge11": 0.32, "Sn12": 0.5, "Ge15": -0.08, "B146": -0.56, "H148": 0.08, "mean of all atoms": 0.03}, "gap_eV": {"r²SCAN+rVV10": 0.75, "HSE06-D3(BJ)": 1.1}, "band_edges_from_the_vacuum_eV": {"r²SCAN+rVV10": {"highest_filled": -5.23, "lowest_empty": -4.48}, "HSE06-D3(BJ)": {"highest_filled": -5.34, "lowest_empty": -4.23}}, "dipole_e_Å": -0.23}, {"state": "the path's start", "is": "a minimum", "energy_eV": 0.14, "lengths_Å": {"H148–Ge15": 3.94, "B146–Sn12": 2.45, "B146–H148": 1.2, "Ge11–Sn12": 3.08}}, {"state": "the saddle", "is": "a saddle", "energy_eV": 1.79, "lengths_Å": {"H148–Ge15": 1.66, "B146–Sn12": 2.43, "B146–H148": 2.0, "Ge11–Sn12": 3.27}, "angles_deg": {"B146–H148–Ge15": 124, "H148–B146–Sn12": 115, "Ge11–Sn12–B146": 37}, "imaginary_wavenumber_per_cm": 795, "stiff_vibrations_per_cm": [1466, 1822, 2690], "bonded_neighbours_Å": {"Ge11": "B146 1.96, Ge27 2.41, Ge23 2.48, Sn12 3.27", "Sn12": "H145 1.73, B146 2.43, Ge28 2.63, Ge24 2.67, Ge11 3.27", "Ge15": "H148 1.66, Ge27 2.47, Ge16 2.54, Ge31 2.58", "B146": "H147 1.19, Ge11 1.96, Sn12 2.43", "H148": "Ge15 1.66"}, "loewdin_charges_e": {"Ge11": 0.28, "Sn12": 0.43, "Ge15": 0.14, "B146": -0.3, "H148": -0.03, "mean of all atoms": 0.03}, "gap_eV": {"r²SCAN+rVV10": 0.64, "HSE06-D3(BJ)": 0.98}, "dipole_e_Å": -0.09}, {"state": "the path's end", "is": "a minimum", "energy_eV": 0.88, "lengths_Å": {"H148–Ge15": 1.55, "B146–Sn12": 2.26, "B146–H148": 4.31, "Ge11–Sn12": 3.51}, "stiff_vibrations_per_cm": [1826, 2023, 2643], "bonded_neighbours_Å": {"Ge11": "B146 1.98, Ge27 2.43, Ge23 2.43", "Sn12": "H145 1.73, B146 2.26, Ge24 2.63, Ge28 2.65", "Ge15": "H148 1.55, Ge31 2.47, Ge27 2.48, Ge16 2.57", "B146": "H147 1.19, Ge11 1.98, Sn12 2.26", "H148": "Ge15 1.55"}, "loewdin_charges_e": {"Ge11": 0.33, "Sn12": 0.43, "Ge15": 0.09, "B146": -0.32, "H148": -0.03, "mean of all atoms": 0.03}, "gap_eV": {"r²SCAN+rVV10": 0.64, "HSE06-D3(BJ)": 0.98}, "dipole_e_Å": -0.12}]}, "structures": {"about": "Positions in Å of the reacting groups and the atoms that hold them, with the vacuum along +z. The slab is periodic in its plane, so two bonded atoms may be printed a cell apart. The minima and saddles are r²SCAN+rVV10's.", "the path's start": "Ge11 8.44 7.95 15.40; Sn12 11.50 8.02 15.62; Ge15 9.14 12.00 14.95; Ge16 11.50 12.06 15.70; Ge23 8.10 5.89 14.12; Ge24 11.93 5.95 14.06; Ge27 8.09 9.97 14.07; Ge28 11.92 10.14 14.13; Ge31 8.07 14.02 14.10; H145 12.63 7.95 16.92; B146 9.52 8.03 17.05; H147 9.68 7.01 17.65; H148 9.68 9.10 17.56", "the saddle": "Ge11 8.24 8.06 15.20; Sn12 11.47 8.23 15.61; Ge15 9.13 11.69 15.30; Ge16 11.61 12.06 15.72; Ge23 8.07 5.82 14.13; Ge24 11.87 6.05 14.13; Ge27 8.12 10.02 13.79; Ge28 11.97 10.27 14.04; Ge31 8.08 13.84 14.33; H145 12.46 8.04 17.02; B146 9.34 8.75 16.66; H147 9.51 8.88 17.83; H148 8.81 10.67 16.58", "the path's end": "Ge11 8.39 7.97 15.14; Sn12 11.87 8.02 15.60; Ge15 8.92 12.00 15.41; Ge16 11.47 12.04 15.78; Ge23 8.05 5.81 14.07; Ge24 11.96 5.93 14.02; Ge27 8.07 10.11 14.05; Ge28 11.95 10.22 14.12; Ge31 8.11 13.94 14.11; H145 13.12 7.91 16.79; B146 9.80 8.02 16.52; H147 9.68 8.11 17.70; H148 8.12 11.99 16.73"}, "notes_on_the_results": {"doubts": ["As relaxed, the surface differs from the surface as it was built and described: it has gained 1 Sn–B bond."]}, "run_times": ["relaxations with the learned potential PET-MAD and D3(BJ) (148 atoms): 130 s on 8 vCPUs (Intel Xeon).", "r²SCAN+rVV10 relaxation in our DFT code, with the learned potential PET-MAD choosing the steps, 11 runs (148 to 150 atoms): 144 to 1,867 s each on 16 vCPUs (AMD EPYC, Intel Xeon).", "r²SCAN+rVV10 single point in our DFT code, with a search for lower electronic states, 15 runs (148 atoms): 276 to 1,417 s each on 16 vCPUs (AMD EPYC, AMD EPYC 9755, Intel Xeon).", "search for the step's paths with the learned potential PET-MAD and D3(BJ) (148 atoms): 2,786 s on 16 vCPUs (AMD EPYC).", "r²SCAN+rVV10 search for saddles and their ends in our DFT code, with the learned potential PET-MAD choosing the steps, 2 runs (148 atoms): 2,505 to 7,649 s each on 16 vCPUs (AMD EPYC, Intel Xeon).", "rev-vdW-DF2 single point in our DFT code, with a search for lower electronic states, 2 runs (148 atoms): 197 to 641 s each on 16 vCPUs (AMD EPYC, Intel Xeon).", "RPBE single point in our DFT code, with a search for lower electronic states, 2 runs (148 atoms): 400 to 589 s each on 16 vCPUs (Intel Xeon).", "a run of our DFT code that needed more memory, 2 runs (148 atoms): 634 to 1,657 s each on 16 vCPUs (AMD EPYC, Intel Xeon).", "HSE06-D3(BJ) single point in our DFT code, with a search for lower electronic states (148 atoms): 861 s on 32 vCPUs (AMD EPYC).", "rev-vdW-DF2 single points on 2 structures in our DFT code, with a search for lower electronic states, 2 runs (148 atoms): 310 to 360 s each on 16 vCPUs (AMD EPYC, Intel Xeon).", "RPBE single points on 2 structures in our DFT code, with a search for lower electronic states, 2 runs (148 atoms): 321 to 366 s each on 16 vCPUs (AMD EPYC).", "HSE06-D3(BJ) single points on 2 structures in our DFT code, with a search for lower electronic states (148 atoms): 3,539 s on 32 vCPUs (AMD EPYC 9755).", "r²SCAN+rVV10 force constants by finite differences in our DFT code, 5 runs (148 atoms): 1,897 to 5,666 s each on 16 vCPUs (AMD EPYC, Intel Xeon).", "HSE06-D3(BJ) single points on 2 structures in our DFT code, with a search for lower electronic states (148 atoms): 98 s on one H100.", "search for the lowest product with the learned potential PET-MAD and D3(BJ) (148 atoms): 484 s on 16 vCPUs (AMD EPYC).", "HSE06-D3(BJ) single point in our DFT code, with a search for lower electronic states (148 atoms): 40 s on one H100."]}